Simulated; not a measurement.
{"formula": "AgGaSeS", "space_group": "I2_12_12_1", "property": "point defect", "of": {"defect": "Se vacancy"}, "method": {"name": "DD-RSH-CAM supercell at one k-point, with the atoms held where r²SCAN left them after a search in PBEsol, and corrected for its size", "program": "VASP 6.6.1, with our DFT code for the band gap and the permittivities, and pydefect 0.10.1 for the correction", "known_error": "Seven anion vacancies' levels were 0.2 eV from measured ones on average."}, "notes": ["Only the nearest neighbours are listed, so longer bonds may be left out.", "The remaining notes are on the crystal's structure and ground state.", "r²SCAN puts Cu's and Ag's filled d levels too high, so such a compound's gap is typically 0.6 to 1.1 eV too narrow, and can close."], "caution": "Some of these results are doubtful; see the notes after them.", "structure": {"cell": {"a": 5.767, "b": 5.989, "c": 10.694}, "sites": [["Ag", "4c", 0, 0.25, 0.1056], ["Ga", "4c", 0, 0.25, 0.6229], ["Se", "4a", 0.2736, 0, 0.25], ["S", "4b", 0.25, 0.5467, 0]], "relaxed_in": "r²SCAN", "starting_structure": "a calculated one from the Open Quantum Materials Database"}, "values": {"host_band_gap_eV": 2.35, "stable_charges": [2, 0, -1, -2], "transition_levels": [{"charges": "+2/0", "above_valence_band_eV": 1.06, "below_conduction_band_eV": 1.29}, {"charges": "0/-1", "above_valence_band_eV": 1.87, "below_conduction_band_eV": 0.48}, {"charges": "-1/-2", "above_valence_band_eV": 2.18, "below_conduction_band_eV": 0.17}]}, "ground_state": {"method": "r²SCAN", "program": "our DFT code", "energy_above_hull_meV_per_atom": 4, "magnetic_order": "none"}, "notes_on_the_results": {"notes": ["Charges from +2 to −2 were calculated, in a supercell of 48 atoms whose images lie 10.8 Å apart. There, at one mean-value k-point, away from Γ, VASP relaxed 13 defect structures with PBEsol, and then, with r²SCAN, the best at each charge that the defect held. A relaxation stops, often at its first step in the second functional, once it is predicted to gain under 4 meV more in the first or 8 meV in the second, and that gain is counted. One that runs out of steps may have up to 50 meV left. The size correction (after Kumagai and Oba) uses a static permittivity taken as 9.8 to 10.1 by axis. In our DFT code's perturbation theory with r²SCAN a polar vibration is too near zero in frequency to fix the permittivity, and that vibration is taken as real and very soft.", "VASP then ran DD-RSH-CAM on five of the defect's structures and on the perfect cell, with the atoms held. Those are the states that were stable in r²SCAN or might become so, and the hybrid hasn't tested any other charge. The valence-band top is the perfect cell's highest level, moved by r²SCAN's step from its k-point to the true top, and the gap of 2.3 eV is DD-RSH-CAM's by our DFT code. DD-RSH-CAM's share of exact exchange falls from 100% at short range to 14% at long range, which is the inverse of the crystal's electronic permittivity, and is half way between at 0.4 Å.", "As the Fermi level rises through the gap, the defect's charge goes from +2 to 0, then −1, then −2. (+2/0) lies 1.06 eV above the valence-band top and 1.29 eV below the conduction-band bottom. It takes more than one electron at once (negative U), and there the charge +1 lies 0.85 eV higher. (0/−1) lies 1.87 eV above the valence-band top and 0.48 eV below the conduction-band bottom. (−1/−2) lies 2.18 eV above the valence-band top and 0.17 eV below the conduction-band bottom.", "Counting from the valence-band top, the study from r²SCAN's energies, in HSE06's gap of 1.9 eV, has (+2/0) at 0.63 eV; (0/−1) at 1.44 eV; (−1/−2) at 1.82 eV. That puts (+2/0) 1.23 eV, (0/−1) 0.42 eV and (−1/−2) 0.05 eV below HSE06's conduction-band bottom.", "At a charge of +2, its 2 nearest Ga (at first 2.41 Å away) move about 0.75 Å outwards, and its 2 nearest Ag (at first 2.67 Å away) move by 0.4 to 0.6 Å outwards. At a charge of 0, one Ag atom nearby moves 1.6 Å towards the site, and then has 2 Ga at 2.64 Å, 1 S at 2.84 Å and 1 Ag at 3.15 Å. At a charge of −1, with one unpaired electron and 41% of the atoms' spin on two Ga, one Ag atom nearby moves 1.5 Å towards the site, and then has 2 Ga at 2.68 to 2.90 Å, 2 Ag at 2.76 to 3.19 Å and 2 S at 2.79 to 2.88 Å, while one other Ag atom moves 1.1 Å towards the site. At a charge of −2, one Ag atom nearby moves 1.5 Å towards the site, and then has 2 Ga at 2.59 to 2.93 Å, 2 S at 2.77 to 2.97 Å and 2 Ag at 2.81 to 3.22 Å, while one other Ag atom moves 1.1 Å towards the site.", "That near the conduction-band bottom, and at so high a charge, (−1/−2) may not lie in the gap at all, given the error of the correction for the cell's size.", "The remaining notes are on the crystal's structure and ground state.", "An estimate puts this formula's other structure higher. It rests on a stored DFT result in our DFT code's r²SCAN+rVV10, shifted by a fit to the scale of our DFT code's r²SCAN. Only the shift depends on a structure that a learned potential relaxed."]}, "run_times": {"this_property": ["Our DFT code, r²SCAN DFPT permittivity and Born charges with their ground state (8 atoms, 128 k-points, 432-point k-mesh for the density and further k-points of its own for the field's response): 60 s on 16 vCPUs (AMD EPYC).", "Our DFT code, RPA@r²SCAN dielectric matrix at one q-point with its ground state (8 atoms, 4 k-points, 770 empty bands, 150 eV screening cutoff): 18 s on 16 vCPUs (AMD EPYC).", "Our DFT code, DD-RSH-CAM single point (8 atoms, 75 k-points): 84 s on 16 vCPUs (AMD EPYC).", "Our DFT code, DD-RSH-CAM's screened stand-in single point with band energies (8 atoms, 75 k-points, bands at 3 k-points): 2.0 min on 16 vCPUs (AMD EPYC).", "Our DFT code, r²SCAN single point (8 atoms, 72 k-points): 7 s on 4 vCPUs (AMD EPYC).", "Our DFT code, HSE06 single point with band energies (8 atoms, 75 k-points, bands at 3 k-points): 74 s on 16 vCPUs (AMD EPYC).", "Our DFT code, r²SCAN single point with band energies (8 atoms, 5×5×5 k-mesh, bands at 4 k-points): 13 s on 4 vCPUs (AMD EPYC).", "Our DFT code, r²SCAN DFPT Γ-point phonons, permittivity and Born charges with their ground state (8 atoms, 128 k-points, 432-point k-mesh for the density and further k-points of its own for the field's response): 1.7 min on 16 vCPUs (AMD EPYC).", "pydefect, finite-size charge corrections, 21 runs: 2 to 4 s each on 4 vCPUs, summing to 52 s.", "Its runs, timed or not, include those on the perfect crystal, and the semilocal search for the defect's structures."]}}